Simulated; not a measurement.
{"formula": "PrNiC2", "space_group": "Amm2", "property": "optical response and colour of a metal", "method": {"name": "r²SCAN", "program": "our DFT code", "known_error": "In our tests on 21 metals, its reflectance near 633 nm missed the measured one by 4 percentage points in the median, but by 19 to 28 in copper, TiN and AuAl₂, and in an earlier test by 38 in VN."}, "notes": ["The spectrum is that of independent particles, without local fields or spin–orbit coupling. The free electrons' damping isn't calculated, but taken as 0.1 eV. The transitions between bands are smeared by 0.1 eV, and their lifetimes, which would smooth peaks and dips, are left out.", "A reflectance is a flat surface's at normal incidence, and the colour is that of its mirror reflection in daylight. They and ε are means over polarisations. The film is free-standing and has that mean ε, and the sunlight is AM1.5G. The sphere is far smaller than the wavelength, and a value for a range is a mean over photon energy.", "The 4f electrons of Pr are held in the core, so every transition from or to them is missing.", "The lowest plasmon is taken as the first energy at which ε₁ rises through zero with an ε₂ under 2, or under 5 if that zero is sharp. The strongest peak of energy loss can lie far higher. Over 8 eV ε₁ often grazes zero, so the plasmon can be many eV wide, and another zero could have counted. Its energy hasn't been tested against measurement.", "The remaining notes are on the crystal's structure and ground state.", "Pr is calculated as trivalent, with its 4f electrons held in the core, so their moment and levels are left out. Its PAW file is pslibrary's, regenerated with an added f projector that was set by agreement with VASP."], "structure": {"cell": {"a": 3.919, "b": 4.517, "c": 6.108}, "sites": [["Pr", "2a", 0, 0, 0], ["Ni", "2b", 0.5, 0, 0.3881], ["C", "4e", 0.5, 0.1501, 0.6976]], "relaxed_in": "r²SCAN", "starting_structure": "a calculated one from the Materials Project"}, "values": {"unscreened_plasma_energy_of_free_electrons_eV": 3.17, "least_unscreened_plasma_energy_over_polarisations_eV": 2.42, "polarisation_of_plasmon_and_onset": "along a", "lowest_plasmon_eV": 15.12, "interband_onset_eV": 0.51, "reflectance_percent": {"450 nm": 37, "550 nm": 36, "633 nm": 39, "650 nm": 40}, "permittivity_at_633_nm": {"ε1": 4.9, "ε2": 12}, "interband_ε2": {"0.5 eV": 1.9, "0.75 eV": 2.9, "1 eV": 5.2, "1.25 eV": 8.4, "1.5 eV": 16, "2 eV": 12, "3 eV": 10, "5 eV": 5.6}, "colour_CIELAB": {"L*": 67, "a*": 2, "b*": 0, "C*": 2}, "sunlight_absorbed_by_an_opaque_piece_percent": 59, "daylight_through_a_10_nm_film_percent": 38, "width_of_hyperbolic_range_eV": 0.36, "absorption_of_a_small_sphere_in_water_um2_per_um3": {"400 to 700 nm": 15, "700 to 1350 nm": 6.5}, "mean_interband_ε2_from_800_to_2500_nm": 6.7}, "ground_state": {"method": "r²SCAN", "program": "our DFT code", "energy_above_hull_meV_per_atom": 0, "magnetic_order_without_4f_moments": "none"}, "notes_on_the_results": {"notes": ["The free electrons' plasma energy is 3.17 eV (4.1 along a, 2.8 along b and 2.4 along c). The plasmon is given for light polarised along a, where the crystal conducts best. That polarisation's ε₁ first rises through zero at 1.10 eV, but with an ε₂ of 4.0 that is too damped to count as a plasmon. With such a loss a zero counts only if its width is under a fifth of its energy, and this one's width is 0.27 eV, which depends on the assumed damping. The lowest zero that is sharp, or has little loss, is the plasmon at 15.12 eV.", "Up to 8 eV, the mean ε₂ of the transitions between bands has a local peak of 18 at 1.6 eV. For light polarised along a, the ε₂ of the transitions between bands first reaches 1 at 0.51 eV. A clear window, in which it stays under 1 just above the plasmon, is looked for only where the plasmon lies under 5 eV.", "At 633 nm, by axis, ε is 3.3 + 6.9i along a, 7.3 + 13i along b and 4.2 + 16i along c. Depending on the polarisation, it reflects 30% along a, 42% along b and 46% along c, a contrast of 16 points.", "Between 0.5 and 5 eV, a small sphere of it in water absorbs with its most prominent peak at 1.00 eV, where its cross-section for each volume is 10 μm² per μm³ and ε is −3.3 + 4.0i for the polarisation that absorbs most. By 5 eV that cross-section has risen further, to 43. The sphere's plasmon needs ε₁ near −3.5 and a small ε₂.", "From 0.62 eV to 0.98 eV the crystal is hyperbolic: ε₁ is negative for one polarisation and positive for another, and in both larger in size than ε₂. The loss matters least at 0.81 eV, where ε is −12 + 4.8i along a, 11 + 5.1i along b and 13 + 5.2i along c. Its lower end is set by the positive ε₁, and just beyond it ε is 6.0 + 6.2i along c. Its upper end is set by the negative ε₁, and just beyond it ε is −3.7 + 4.0i along a."]}, "run_times": {"this_property": ["Our DFT code, r²SCAN single point with independent-particle optics (4 atoms, 1,152 k-points, 28 empty bands): 3.6 min on 4 vCPUs (AMD EPYC)."]}}